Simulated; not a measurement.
{"formula": "Fe3Al2Si3", "space_group": "P-1", "property": "point defect", "of": {"defect": "Ga on Si's site", "site": ["Si", "2i", 0.4582, 0.587, 0.6521]}, "method": {"name": "HSE06 supercell at one k-point, with the atoms held where r²SCAN left them after a search in PBEsol, and corrected for its size", "program": "VASP 6.6.1, with our DFT code for the band gap and the permittivities, and pydefect 0.10.1 for the correction", "known_error": "Only two deep acceptors' levels were checked, which were 0.06 and 0.13 eV deeper than measured."}, "notes": ["Charges from +1 to −3 were calculated, in a supercell of 80 atoms whose images lie 9.9 Å apart. There, at one mean-value k-point, away from Γ, VASP relaxed 15 defect structures with PBEsol, and then, with r²SCAN, the best at each charge that the defect held. A relaxation stops, often at its first step in the second functional, once it is predicted to gain under 4 meV more in the first or 8 meV in the second, and that gain is counted. One that runs out of steps may have up to 50 meV left. The size correction (after Kumagai and Oba) uses a static permittivity of 37 to 49 by axis, from our DFT code's perturbation theory with r²SCAN. That functional gives this crystal a direct gap of only 0.43 eV, so the permittivity is a rough one, from a coarse k-mesh that avoids the points of high symmetry. Of three sites it is on the one that is lowest at a charge of −1, by 0.09 and 0.27 eV in PBEsol. Its other charges were started only there, and on another site its levels may differ.", "HSE06 may make the gap of a non-magnetic compound of Fe far too wide, as it does pyrite's by over 1 eV, so levels may lie nearer one edge or both than is given.", "The remaining notes are on the crystal's structure and ground state.", "In an intermetallic compound, boride, carbide or silicide of a transition metal, the gap in r²SCAN can be too wide as well as too narrow."], "caution": "Some of these results are doubtful; see the notes after them.", "values": {"host_band_gap_eV": 1.0, "stable_charges": null, "transition_levels": null}, "structure": {"cell": {"a": 4.561, "b": 6.27, "c": 7.392, "alpha": 101.84, "beta": 106.79, "gamma": 100.59}, "sites": [["Fe", "2i", 0.0392, 0.2913, 0.4143], ["Fe", "2i", 0.1345, 0.3181, 0.0569], ["Fe", "2i", 0.3645, 0.028, 0.2328], ["Al", "2i", 0.0505, 0.6443, 0.272], ["Al", "2i", 0.4135, 0.6749, 0.0511], ["Si", "2i", 0.1802, 0.9771, 0.8876], ["Si", "2i", 0.2752, 0.0411, 0.5322], ["Si", "2i", 0.4582, 0.587, 0.6521]], "relaxed_in": "r²SCAN", "starting_structure": "a measured one from the Crystallography Open Database"}, "ground_state": {"method": "r²SCAN", "program": "our DFT code", "energy_above_hull_meV_per_atom": 0, "magnetic_order": "none"}, "notes_on_the_results": {"notes": ["VASP then ran HSE06 on two of the defect's structures and on the perfect cell, with the atoms held. Those are the states that were stable in r²SCAN or might become so, and the hybrid hasn't tested any other charge. The valence-band top is the perfect cell's highest level, moved by r²SCAN's step from its k-point to the true top, and the gap of 1.0 eV is HSE06's by our DFT code.", "In a hybrid, at least one of this crystal's defects came out stable throughout the gap with its spin spread over many atoms. So the host's own atoms probably take moments in any cell that has spin, which then lies far too low beside those that were run without it. No charge or level here is settled.", "The defect seems to be neutral at every Fermi level, with no level found in the gap. No positive state was found to be stable in the gap. No negative state was found to be stable in the gap.", "Counting from the valence-band top, the study from r²SCAN's energies, in the same gap, has (0/−1) not settled.", "At a charge of 0, with one unpaired electron, it has 5 Fe at 2.35 to 2.59 Å, 1 Si at 2.50 Å and 2 Al at 2.73 to 2.87 Å, where Si had 5 Fe at 2.28 to 2.50 Å, 1 Si at 2.46 Å and 2 Al at 2.77 to 2.87 Å.", "At a charge of 0 a carrier has a wide orbital, which in so small a cell gains up to 0.14 eV too much by exchange with itself, so it may be bound that much less.", "Not every starting structure settled in the search for a distortion that traps a hole at a charge of −1, so a lower state at a charge of 0 may have been missed.", "In our runs such a defect very seldom keeps an odd electron at every Fermi level, so another stable charge and its level may well have been missed. Only the nearest neighbours are listed, so longer bonds may be left out."]}, "run_times": {"this_property": ["Our DFT code, r²SCAN single point (16 atoms, 60 k-points): 6 s on 4 vCPUs (AMD EPYC).", "Our DFT code, HSE06 single point with band energies (16 atoms, 96 k-points, bands at 4 k-points): 4.7 min on 16 vCPUs (Intel Xeon).", "Our DFT code, r²SCAN single point with band energies (16 atoms, 112 k-points, bands at 4 k-points): 5 s on 16 vCPUs (AMD EPYC).", "Our DFT code, r²SCAN DFPT permittivity and Born charges with their ground state (16 atoms, 45 k-points): 81 s on 16 vCPUs (AMD EPYC).", "Our DFT code, r²SCAN DFPT Γ-point phonons with their ground state (16 atoms, 45 k-points): 42 s on 16 vCPUs (Intel Xeon).", "pydefect, finite-size charge corrections, 15 runs: 1 to 2 s each on 4 vCPUs, summing to 29 s.", "Its runs, timed or not, include those on the perfect crystal, and the semilocal search for the defect's structures."]}}